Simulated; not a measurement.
{"formula": "Rb4RhO5", "space_group": "I4", "property": "magnetic ground state among collinear orders", "method": {"name": "r²SCAN", "program": "dft", "known_error": "On insulators without a U in our tests, it told rightly whether a magnet has a net moment or is an antiferromagnet in 124 of 135, missed measured ordered moments by 0.4 μB on average, and gave an order to 9 of 22 that really have none. Its competing phases and elements may have used any of our builds. Put on one zero, their energies agreed within 0.13 meV per atom in nine of ten, but about one magnetic run in fifty ended in another state."}, "notes": ["The moments are spins alone, and a site's is that within a sphere whose radius is about 0.4 of its atom's shortest bond. That holds only a third to three quarters of a 4d or 5d ion's spin.", "A label such as O1 counts that element's sites, in the structure's order."], "caution": "Some of these results are doubtful; see the notes after them.", "structure": {"cell": {"a": 8.377, "c": 5.632}, "sites": [["Rb", "8c", 0.0992, 0.2985, 0], ["Rh", "2a", 0, 0, 0.4539], ["O", "2a", 0, 0, 0.1285], ["O", "8c", 0.0713, 0.2143, 0.5053]], "relaxed_in": "r²SCAN", "starting_structure": "a calculated one from the Alexandria database"}, "values": {"magnetic_order": "antiferromagnetic", "kind_of_order_is_decided_in_this_method": true, "net_moment_μB_per_formula_unit": 0.0, "site_moments_μB": {"Rh": [1.12, -1.12], "O1": [0.19, -0.19], "O2": [0.27, -0.27]}, "list_of_orders": [{"order": "the ground state's order (spins opposed in none of the Rh–Rh pairs at 5.63 Å and all at 6.56 Å)", "energy_meV_per_magnetic_atom": -5.6}, {"order": "spins opposed in all of the Rh–Rh pairs at 5.63 Å and half at 6.56 Å", "energy_meV_per_magnetic_atom": -4.4}, {"order": "spins opposed in none of the Rh–Rh pairs at 5.63 Å and half at 6.56 Å", "energy_meV_per_magnetic_atom": -3.2}, {"order": "parallel spins", "energy_meV_per_magnetic_atom": 0}]}, "ground_state": {"method": "r²SCAN", "program": "dft", "energy_above_hull_meV_per_atom": 4}, "notes_on_the_results": {"notes": ["By their coarse meshes of k-points, the list's energies can be several meV off.", "Spins are parallel out to 5.63 Å, and opposed in all of the Rh–Rh pairs at 6.56 Å and in none at 8.38 Å. The spins form alternating (100) layers, 4.2 Å apart.", "This is the lowest state found from five collinear starts. The list's distances and energies, per Rh, are from rougher runs with fewer k-points, on the structure relaxed from parallel spins. With the full k-points, and relaxed only where that promised a gain, this state lies 5.5 meV per Rh below parallel spins. Relaxing this order promised next to no gain, so its structure is the one to which the parallel start relaxed. The list leaves out the state without moments, which lies at +869.", "Without a U, the gap in r²SCAN of a compound with moments on an open d shell can be several times too narrow.", "The ground state leaves out spin–orbit coupling, which is strong on Rh, and can change or remove the moments, and with them the order and any gap."]}}